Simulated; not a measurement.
{"material": "amorphous SiO₂/largely crystalline HfO₂ with an oxide layer of 75% Zr and 25% Hg", "family": "dipole layers between amorphous silica and largely crystalline hafnia", "design": {"dopant": "Zr", "codopant": "Hg", "share": 25}, "added_cations_1e14_per_cm2": {"Hg": 1.81, "Zr": 5.44}, "method": "Learned potentials made this structure. NEP89 quenched the two films, and PET-MAD relaxed them, and then, with every mass set to 25 u, melted the middle of the stack at 5000 K, held it at 3200 K for 4.5 ps, cooled it to 1400 K in 9 ps and then to 100 K, and relaxed it. r²SCAN at 500 eV (PAW, Γ point, dipole correction) then relaxed it for up to 12 steps, towards 0.12 eV/Å. Atoms tagged 0 stayed where the potentials put them, and those tagged 2 moved as one body. The undoped stacks' and crystalline oxides' values were calculated beforehand in the DFT code, with the same PAW files. A threshold shift is the vacuum step of a blank, which is the same stack with a layer of HfO₂, less this stack's.", "check_against_measurements": "This method missed its check: for six elements, differences between mean shifts were 0.32 V off, where 0.25 was allowed and predicting no change gives 0.44. That supports a large change's direction, and not its size. The other quantities are unchecked. No measured shift was compared for Hg. No measured shift was compared for Zr.", "limits": "There is no silicon channel, gate metal or fixed charge, and the layer was put at the interface by hand. The potentials have no explicit long-range electrostatics. PET-MAD's energies favour large dipoles more than r²SCAN's do, so it probably exaggerates differences between layers. The slab's free faces can set its gap. The melt's height is fixed by an assumed volume for each oxide, which the added thickness mostly repeats.", "note": "This is one small glass. Its step scatters from glass to glass by 0.6 to 1.2 V, depending on the layer, so only the mean of many is a prediction. A state's shares are as the DFT code divides it among the atoms, and another division would give other shares.", "zero_of_the_shifts": "The blank only adds HfO₂ to HfO₂, which should shift nothing, yet its vacuum step lies 0.26 ± 0.05 V from that of the stack with no layer, for an unknown cause. So the zero of these shifts is unsure by about that much, and those from the blank were mostly more negative than the measured ones.", "threshold_shift_of_all_cells_V": {"mean": -0.465, "standard_error": 0.078, "cells": 104, "mean_from_the_stack_with_no_layer": -0.166}, "r2SCAN": {"vacuum_step_hafnia_less_silica_eV": -1.191, "slab_gap_eV": 3.063, "highest_filled_state_shares": {"O": 0.95, "Si": 0.0, "Hf": 0.02, "Zr": 0.03, "Hg": 0.0}, "lowest_empty_state_shares": {"O": 0.48, "Si": 0.0, "Hf": 0.12, "Zr": 0.0, "Hg": 0.4}, "threshold_shift_V": 0.417, "largest_force_left_eV_per_angstrom": 0.118, "dopants": {"Hg": {"effective_coordination_number": 2.69, "oxygen_bond_angstrom": 2.106, "share_of_its_oxygens_on_Si": 0.14, "share_of_its_oxygens_on_Hf": 0.86}, "Zr": {"effective_coordination_number": 4.82, "oxygen_bond_angstrom": 2.05, "share_of_its_oxygens_on_Si": 0.14, "share_of_its_oxygens_on_Hf": 0.68}}, "Si_O_Si_bridges": 46, "oxygens_on_one_Si": 4, "O_O_bonds": 0}, "structure_from_the_learned_potentials": {"cell_angstrom": [10.5, 10.5, 29.0], "elements": "O O O O O O Si O O O O Si O Si O O O O O O Si Si O O O Si O O Si Si O O Si O O O Si Si O O O Si O Si O Si O O O O O Si Si Si O O Si Si O Si O Si O Si O O O Si O O O Si O O O Hf O O O Hf Hf Hf O O O Hf Hf O O O O O O O O O O O Hf O O Hf O Hf O Hf O O Hf Hf O O Hf O O Hf Hf Hf O O O O O Hf Hf Hf O O O O O O Hf O O O Hf Hf O O Hf Hf O O O O O O O O Zr O O Zr Zr Hg Hg O Zr O O Zr O Zr O O", "tags": "1000110101101101010001000110101111010011010010111001100011011011001000101211222212112122121222211111122121122121211221122221211112122112111222121111111111111111111111", "positions_angstrom": [[0.168, 5.651, 12.413], [0.661, 9.747, 8.086], [6.392, 0.08, 5.822], [7.056, 6.276, 7.711], [0.624, 8.535, 15.782], [6.67, 4.378, 9.638], [3.548, 4.322, 8.333], [5.57, 0.777, 13.292], [1.014, 5.761, 5.464], [1.787, 9.317, 10.537], [5.673, 8.763, 12.92], [2.032, 4.522, 5.762], [4.374, 6.732, 11.658], [6.52, 9.355, 9.907], [0.21, 8.219, 5.968], [8.674, 2.032, 9.334], [8.786, 9.761, 6.811], [3.729, 5.378, 9.52], [6.623, 9.384, 8.236], [3.448, 2.837, 8.981], [7.683, 5.137, 8.642], [4.958, 10.127, 12.341], [4.848, 4.446, 7.364], [6.923, 8.059, 5.886], [3.56, 4.6, 5.111], [10.348, 6.012, 9.407], [5.075, 4.198, 11.62], [0.083, 6.417, 7.875], [1.53, 10.34, 9.334], [8.781, 2.547, 7.836], [6.526, 7.862, 10.635], [2.55, 4.848, 11.779], [1.877, 9.542, 12.133], [3.376, 9.893, 12.597], [0.452, 0.403, 5.708], [0.746, 2.985, 12.008], [10.4, 6.648, 6.265], [6.131, 1.59, 6.389], [0.587, 4.651, 9.962], [9.232, 1.37, 11.762], [1.228, 3.154, 5.314], [0.99, 4.511, 11.549], [7.602, 1.926, 6.948], [0.953, 1.858, 6.274], [0.432, 7.173, 10.357], [5.069, 4.354, 5.757], [8.76, 5.855, 9.624], [5.276, 10.116, 10.717], [6.76, 2.171, 11.065], [2.431, 1.623, 6.884], [10.278, 2.245, 7.329], [0.336, 1.484, 11.573], [8.07, 1.322, 10.644], [3.51, 1.493, 8.076], [5.62, 2.829, 5.437], [5.017, 1.381, 7.542], [5.812, 7.372, 12.066], [6.607, 3.795, 11.171], [8.871, 6.285, 5.778], [3.942, 5.263, 11.118], [0.804, 1.138, 10.034], [7.275, 6.494, 6.12], [6.421, 6.411, 13.226], [0.127, 7.248, 11.957], [2.263, 4.556, 7.374], [8.531, 4.134, 7.704], [7.789, 10.258, 10.367], [10.399, 9.663, 6.641], [6.222, 5.468, 5.365], [3.064, 0.186, 8.885], [1.276, 8.145, 12.73], [7.186, 9.444, 6.701], [9.096, 6.781, 17.945], [4.074, 10.272, 23.877], [4.123, 9.202, 19.519], [9.376, 7.963, 19.706], [9.31, 2.626, 21.876], [7.57, 7.832, 23.832], [7.576, 10.275, 23.88], [5.822, 3.874, 23.46], [5.688, 2.527, 19.806], [7.573, 1.215, 22.355], [6.086, 4.204, 18.742], [7.491, 1.519, 20.171], [4.072, 2.58, 23.827], [0.561, 0.134, 18.6], [4.077, 6.46, 22.354], [9.323, 0.096, 22.066], [0.564, 6.795, 20.198], [4.071, 5.023, 23.885], [9.395, 9.296, 18.016], [2.316, 2.62, 21.874], [0.577, 5.019, 23.889], [9.318, 7.874, 21.874], [5.825, 0.097, 22.062], [4.178, 6.946, 15.306], [2.359, 1.211, 18.208], [1.989, 9.22, 17.974], [2.43, 2.58, 19.752], [8.809, 3.56, 14.885], [8.739, 4.005, 17.977], [5.826, 9.125, 23.452], [5.819, 2.623, 21.872], [4.028, 5.258, 18.709], [7.572, 5.024, 23.889], [7.391, 5.592, 18.104], [6.852, 5.977, 16.132], [0.567, 2.577, 23.83], [9.32, 3.874, 23.464], [5.822, 8.134, 19.725], [5.825, 5.344, 22.07], [4.023, 1.367, 20.242], [7.573, 6.463, 22.36], [4.095, 6.708, 20.27], [7.621, 9.241, 19.974], [2.327, 9.122, 23.452], [0.577, 6.457, 22.357], [7.631, 0.17, 18.483], [9.386, 1.266, 18.161], [2.332, 7.869, 21.868], [7.566, 2.581, 23.832], [4.08, 7.83, 23.825], [9.325, 5.347, 22.077], [2.283, 8.02, 19.726], [4.073, 1.211, 22.352], [9.155, 2.619, 16.542], [0.529, 9.306, 20.065], [7.564, 6.602, 20.039], [0.665, 1.566, 20.174], [0.582, 7.828, 23.824], [4.043, 3.848, 20.125], [2.325, 5.342, 22.067], [9.324, 9.126, 23.457], [3.003, 4.002, 14.539], [5.584, 6.781, 18.145], [0.575, 10.269, 23.883], [9.392, 7.796, 16.228], [4.021, 0.049, 17.83], [2.183, 4.089, 18.437], [2.321, 0.094, 22.063], [0.572, 1.209, 22.357], [2.323, 3.873, 23.46], [7.611, 8.764, 15.567], [5.826, 7.872, 21.868], [4.076, 9.073, 16.45], [4.459, 1.255, 16.159], [4.097, 4.597, 16.77], [2.717, 6.804, 18.16], [7.724, 4.337, 12.18], [7.557, 1.286, 16.249], [5.941, 1.688, 15.06], [9.19, 7.976, 12.004], [5.758, 1.092, 18.394], [2.361, 7.713, 16.357], [7.895, 5.078, 14.073], [8.289, 8.688, 13.612], [9.268, 3.24, 19.857], [0.987, 0.349, 12.537], [5.793, 7.892, 16.277], [6.115, 3.678, 14.634], [0.584, 2.655, 16.326], [4.594, 4.997, 14.876], [1.43, 5.915, 16.038], [1.987, 4.081, 16.302], [9.152, 6.484, 14.777], [6.294, 9.158, 17.844]]}, "structure_after_r2SCAN": {"cell_angstrom": [10.5, 10.5, 29.0], "elements": "O O O O O O Si O O O O Si O Si O O O O O O Si Si O O O Si O O Si Si O O Si O O O Si Si O O O Si O Si O Si O O O O O Si Si Si O O Si Si O Si O Si O Si O O O Si O O O Si O O O Hf O O O Hf Hf Hf O O O Hf Hf O O O O O O O O O O O Hf O O Hf O Hf O Hf O O Hf Hf O O Hf O O Hf Hf Hf O O O O O Hf Hf Hf O O O O O O Hf O O O Hf Hf O O Hf Hf O O O O O O O O Zr O O Zr Zr Hg Hg O Zr O O Zr O Zr O O", "tags": "1000110101101101010001000110101111010011010010111001100011011011001000101211222212112122121222211111122121122121211221122221211112122112111222121111111111111111111111", "positions_angstrom": [[0.148, 5.584, 12.335], [0.661, 9.747, 8.086], [6.392, 0.08, 5.822], [7.056, 6.276, 7.711], [0.699, 8.571, 15.464], [6.624, 4.373, 9.576], [3.548, 4.322, 8.333], [5.643, 0.741, 13.118], [1.014, 5.761, 5.464], [1.8, 9.273, 10.512], [5.617, 8.718, 12.881], [2.032, 4.522, 5.762], [4.294, 6.719, 11.649], [6.487, 9.325, 9.884], [0.21, 8.219, 5.968], [8.66, 1.994, 9.323], [8.786, 9.761, 6.811], [3.74, 5.418, 9.476], [6.623, 9.384, 8.236], [3.448, 2.837, 8.981], [7.683, 5.137, 8.642], [4.93, 10.086, 12.272], [4.848, 4.446, 7.364], [6.923, 8.059, 5.886], [3.56, 4.6, 5.111], [10.356, 5.936, 9.38], [5.058, 4.221, 11.59], [0.083, 6.417, 7.875], [1.536, 10.318, 9.33], [8.781, 2.547, 7.836], [6.489, 7.823, 10.599], [2.507, 4.781, 11.652], [1.875, 9.485, 12.109], [3.353, 9.918, 12.577], [0.452, 0.403, 5.708], [0.736, 2.91, 11.999], [10.4, 6.648, 6.265], [6.131, 1.59, 6.389], [0.505, 4.517, 9.901], [9.19, 1.339, 11.763], [1.228, 3.154, 5.314], [0.948, 4.42, 11.481], [7.602, 1.926, 6.948], [0.953, 1.858, 6.274], [0.596, 7.032, 10.298], [5.069, 4.354, 5.757], [8.761, 5.859, 9.623], [5.201, 10.039, 10.645], [6.725, 2.176, 11.026], [2.431, 1.623, 6.884], [10.278, 2.245, 7.329], [0.3, 1.413, 11.574], [8.034, 1.31, 10.635], [3.51, 1.493, 8.076], [5.62, 2.829, 5.437], [5.017, 1.381, 7.542], [5.753, 7.341, 12.015], [6.584, 3.8, 11.107], [8.871, 6.285, 5.778], [3.9, 5.257, 11.068], [0.784, 1.088, 10.042], [7.275, 6.494, 6.12], [6.371, 6.348, 13.13], [0.221, 7.181, 11.876], [2.263, 4.556, 7.374], [8.531, 4.134, 7.704], [7.722, 10.241, 10.412], [10.399, 9.663, 6.641], [6.222, 5.468, 5.365], [3.064, 0.186, 8.885], [1.38, 8.038, 12.681], [7.186, 9.444, 6.701], [9.221, 6.77, 17.631], [4.177, 10.286, 23.527], [4.211, 9.194, 19.2], [9.478, 7.964, 19.367], [9.414, 2.639, 21.526], [7.674, 7.846, 23.482], [7.679, 10.288, 23.53], [5.925, 3.887, 23.11], [5.792, 2.536, 19.46], [7.676, 1.228, 22.004], [6.191, 4.214, 18.397], [7.595, 1.529, 19.818], [4.175, 2.593, 23.477], [0.68, 0.127, 18.266], [4.18, 6.473, 22.004], [9.426, 0.109, 21.716], [0.665, 6.791, 19.85], [4.174, 5.036, 23.535], [9.494, 9.292, 17.668], [2.42, 2.633, 21.524], [0.68, 5.033, 23.539], [9.422, 7.887, 21.524], [5.928, 0.11, 21.712], [4.251, 6.902, 15.013], [2.481, 1.184, 17.889], [2.09, 9.188, 17.634], [2.538, 2.574, 19.402], [8.898, 3.538, 14.62], [8.855, 3.994, 17.63], [5.929, 9.138, 23.102], [5.922, 2.636, 21.521], [4.146, 5.248, 18.35], [7.675, 5.038, 23.539], [7.515, 5.584, 17.783], [7.001, 5.957, 15.83], [0.67, 2.591, 23.48], [9.424, 3.888, 23.114], [5.918, 8.137, 19.373], [5.928, 5.357, 21.72], [4.136, 1.373, 19.91], [7.676, 6.476, 22.009], [4.206, 6.7, 19.918], [7.71, 9.234, 19.6], [2.43, 9.135, 23.102], [0.68, 6.47, 22.007], [7.716, 0.19, 18.124], [9.503, 1.255, 17.866], [2.436, 7.882, 21.517], [7.669, 2.594, 23.482], [4.184, 7.844, 23.475], [9.428, 5.361, 21.727], [2.393, 8.003, 19.372], [4.176, 1.224, 22.002], [9.3, 2.576, 16.243], [0.628, 9.308, 19.722], [7.661, 6.6, 19.706], [0.774, 1.567, 19.835], [0.685, 7.841, 23.474], [4.15, 3.843, 19.768], [2.428, 5.355, 21.717], [9.427, 9.139, 23.107], [3.069, 3.985, 14.203], [5.707, 6.788, 17.792], [0.678, 10.282, 23.533], [9.486, 7.84, 15.946], [4.14, 0.018, 17.49], [2.286, 4.095, 18.103], [2.424, 0.107, 21.713], [0.675, 1.223, 22.007], [2.426, 3.886, 23.11], [7.685, 8.775, 15.255], [5.929, 7.885, 21.517], [4.155, 9.061, 16.084], [4.533, 1.251, 15.861], [4.189, 4.581, 16.417], [2.842, 6.797, 17.809], [7.749, 4.368, 12.027], [7.682, 1.232, 16.005], [6.059, 1.684, 14.844], [9.368, 8.057, 11.766], [5.849, 1.12, 18.049], [2.438, 7.712, 16.016], [7.987, 5.096, 13.922], [8.388, 8.738, 13.326], [9.385, 3.236, 19.51], [0.915, 0.24, 12.522], [5.862, 7.885, 15.923], [6.197, 3.655, 14.422], [0.718, 2.62, 16.026], [4.67, 4.975, 14.492], [1.484, 5.917, 15.726], [2.088, 4.09, 15.978], [9.24, 6.55, 14.468], [6.314, 9.198, 17.493]]}, "run_times": ["melt and quench of 2 cells with the learned potential PET-MAD, 64 runs (166 atoms): 2,075 to 6,027 s each on 4 vCPUs (AMD EPYC, Intel Xeon).", "r²SCAN relaxation, 120 runs (166 atoms): 161 to 1,134 s each on 16 vCPUs (AMD EPYC, Intel Xeon).", "HSE06 single point, 3 runs (166 atoms): 475 to 554 s each on 16 vCPUs (AMD EPYC)."]}